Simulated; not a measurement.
{"formula": "TlHgMnCl5", "space_group": "C2/c", "property": "band gap", "method": {"name": "HSE06, without phonons or spin–orbit coupling, but for the values that name the coupling", "program": "dft", "known_error": "In our tests on 44 magnetic insulators of 3d metals, HSE06 missed the measured gap, mostly an edge of absorption, by 0.7 eV on average, and was usually too wide."}, "notes": ["Whether the gap is direct is judged in the zone of the magnetic cell, which is twice as large as the crystal's primitive cell and folds its bands.", "Excitations within a partly filled d shell can absorb light far below this gap.", "That is with the moments along c, and is only an estimate, since a magnet's band edges may be other states in the two methods.", "The remaining notes are on the crystal's structure and ground state.", "r²SCAN+U+rVV10 can choose the wrong magnetic order, or give one to a crystal that really has none."], "structure": {"cell": {"a": 8.745, "b": 12.081, "c": 9.031, "beta": 110.85}, "sites": [["Tl", "4e", 0, 0.3547, 0.25], ["Hg", "4a", 0, 0, 0], ["Mn", "4e", 0, 0.6816, 0.25], ["Cl", "4e", 0, 0.0887, 0.25], ["Cl", "8f", 0.1259, 0.2059, 0.6133], ["Cl", "8f", 0.18, 0.4291, 0.9569]], "relaxed_in": "r²SCAN+U+rVV10 (U = 1.7 eV on Mn)", "starting_structure": "a calculated one from the Alexandria database"}, "values": {"band_gap_eV": 3.12, "gap_type": "indirect", "least_direct_gap_eV": 3.25, "band_gap_with_spin_orbit_eV": 3.11, "sizes_of_the_largest_moments_within_atomic_spheres_μB": {"Mn": 4.33}}, "ground_state": {"method": "r²SCAN+U+rVV10", "program": "dft", "energy_above_hull_meV_per_atom": 67, "band_gap_eV": 2.38, "band_gap_with_spin_orbit_eV": 2.37, "magnetic_order": "antiferromagnetic"}, "notes_on_the_results": {"notes": ["The gap with spin–orbit coupling is HSE06's, less the 0.01 eV that the coupling takes from the gap in r²SCAN+U+rVV10 on this structure."]}, "run_times": {"this_property": ["HSE06 single point with band energies (32 atoms, 8 k-points, bands at 4 k-points, spin-polarised): 65 s on 32 vCPUs (Intel Xeon)."]}}